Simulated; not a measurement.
{"formula": "Ca2Ru2O7", "space_group": "Fd-3m", "property": "lattice thermal conductivity", "of": {"temperature_K": 600}, "method": {"name": "the phonons' Boltzmann equation with three-phonon, four-phonon and isotope scattering but none by spins, and wave-like tunnelling between branches, on forces from r²SCAN", "program": "The DFT code, phono3py 4.13 and FourPhonon 1.3, with our own scripts for the force constants", "known_error": "Our test against measurement left out runs that failed such a check."}, "notes": ["The crystal is taken as perfectly ordered, and any mixing of its elements on one kind of site, as in a solid solution, would usually lower the conductivity, and greatly if their masses differ widely.", "Wavevectors q are in the reciprocal axes of the conventional cell.", "The remaining notes are on the crystal's structure and ground state.", "A real form can lie above another if it is made at high pressure or temperature. DFT can also misrank two forms, as r²SCAN puts rutile above anatase, and hcp Co above bcc.", "r²SCAN can choose the wrong magnetic order, or give one to a crystal that really has none."], "caution": "Some of these results are doubtful; see the notes after them.", "values": {"conductivity_W_per_m_K": null}, "structure": {"origin_choice": 2, "cell": {"a": 10.196}, "sites": [["Ca", "16c", 0, 0, 0], ["Ru", "16d", 0.5, 0.5, 0.5], ["O", "8a", 0.125, 0.125, 0.125], ["O", "48f", 0.4311, 0.125, 0.125]], "relaxed_in": "r²SCAN", "starting_structure": "a calculated one from the Materials Project"}, "ground_state": {"method": "r²SCAN", "program": "dft", "energy_above_hull_meV_per_atom": 9, "magnetic_order": "antiferromagnetic"}, "notes_on_the_results": {"notes": ["The conductivity isn't settled, since the fitted force constants miss the cubic forces by 26.5%, where the limit is 25%. That is a failure of the fit, which in a magnet or a metal can come of the electrons changing their state as the atoms move.", "The solution itself came to 2.83 W/(m K), as a mean over directions. That and the figures below may be far off, and count as no values. The force constants were fitted to the forces in 18 randomly displaced supercells, without the long-range forces of Born charges, for which the crystal's gap in r²SCAN is too narrow.", "The forces are those of the antiferromagnetic state that was calculated, at 0 K. Its spins then have less symmetry than the crystal, so the fit averages the force constants over their domains, and misses the harmonic forces by 7.6%. Heat that the spins carry is left out, and so is their scattering of phonons. That scattering would lower the lattice's part, above all where the spins are disordered. In our test at 300 K, MnF₂, MnO and MnTe, and NiO and Fe₂O₃ with a U, came out at 0.7 to 1.4 times their measured conductivities, but Cr₂O₃ at 3.4 times.", "The heat capacity is 3.21 MJ/(m³ K). In displacements as large as classical thermal motion's, the cubic forces are 23% of the harmonic ones. The strongest bonds set that figure, which says little of a loosely held atom. Over all the modes, most of which carry little heat, the phonons' widths are on average 5.7% of their frequencies. Four-phonon collisions make 14% of the scattering of those that carry the heat.", "Half of the heat is carried by phonons below 66 cm⁻¹, and nine tenths below 309, in a spectrum that reaches 765. Half is carried by free paths of over 15 nm, in modes that hold 0.39% of the heat capacity. Half is carried by phonons that are faster than 3.9 km/s, and half by those that live longer than 3.7 ps. These medians follow whichever modes still carry the heat, so more scattering can raise them.", "By frequency, in steps of 50 cm⁻¹ from zero, the shares of the heat are 28, 42, 9, 6, 2, 2, 4, 1, 1 and 0%, with 5% above 500. By branch, counted from the lowest at each wavevector, the first 6 carry 29, 22, 23, 1, 0 and 2%, and the other 60 together 23%.", "These are the 8 modes with the largest shares of the heat on this mesh of 343 wavevectors, each with its number of equivalent wavevectors, its frequency, speed and lifetime, and their joint share: branch 3 at q = (2/7, 0, 0), ×6, 67 cm⁻¹, 7.0 km/s, 8.1 ps, 8.5%; branch 3 at q = (1/7, 1/7, 1/7), ×8, 64 cm⁻¹, 7.6 km/s, 4.6 ps, 8.0%; branch 2 at q = (1/7, 1/7, 1/7), ×8, 33 cm⁻¹, 3.9 km/s, 17 ps, 7.7%; branch 1 at q = (1/7, 1/7, 1/7), ×8, 33 cm⁻¹, 3.9 km/s, 17 ps, 7.7%; branch 1 at q = (2/7, 2/7, 0), ×12, 49 cm⁻¹, 3.6 km/s, 16 ps, 7.2%; branch 3 at q = (2/7, 2/7, 0), ×12, 97 cm⁻¹, 6.1 km/s, 2.9 ps, 3.7%; branch 1 at q = (3/7, 1/7, 1/7), ×24, 64 cm⁻¹, 3.9 km/s, 3.8 ps, 3.7%; branch 1 at q = (2/7, 0, 0), ×6, 43 cm⁻¹, 4.2 km/s, 7.3 ps, 2.8%. The modes nearest Γ also stand for the longer waves that the mesh misses, so their shares, and those of the lowest frequencies, depend on the mesh.", "It would be 16% higher without four-phonon scattering, the same with one isotope of each element, and the same by relaxation times, which treat every collision as resisting the flow. Tunnelling between modes gives 23% of it, or 0.65 W/(m K), which is left out of the shares of the heat above. Tunnelling isn't calculated again for any figure in grains, with one isotope or without four-phonon scattering. Our own correction for the longest sound waves, which phono3py's mesh samples poorly, gives 14% of the conductivity. In grains of 100 nm, whose walls scatter every phonon, it is 2.35 W/(m K), or 83% as much.", "At 600 K its phonons are strongly damped. Heat then also shifts their frequencies, which is left out, and can change the value by a third or more.", "A separate calculation of its harmonic spectrum, by frozen waves, found no imaginary mode at its own wavevectors.", "The remaining notes are on the crystal's structure and ground state.", "The crystal lies 9 meV per atom above another structure of this formula, one built by analogy with a form of Ca₂Os₂O₇, in space group Ima2.", "In its magnetic order, a distortion shifts atoms by up to 0.05 Å, which is averaged out in the structure that is given.", "Without a U, the gap in r²SCAN of a compound with moments on an open d shell can be several times too narrow.", "The ground state leaves out spin–orbit coupling, which is strong on Ru, and can change or remove the moments, and with them the order and any gap."]}, "run_times": {"this_property": ["Drawing of randomly displaced supercells: 2 s on 4 vCPUs (AMD EPYC).", "r²SCAN single point, 16 runs (spin-polarised): from 17 min (176 atoms, 18 k-points) to 3.0 h (220 atoms, 16 k-points) on 32 vCPUs (AMD EPYC), summing to 18 h.", "r²SCAN single point, 6 runs (spin-polarised): from 15 min (132 atoms, 16 k-points) to 77 min (176 atoms, 12 k-points) on 16 vCPUs (AMD EPYC), summing to 3.2 h.", "phono3py and FourPhonon, phonon Boltzmann transport with three-phonon scattering and randomly sampled four-phonon processes, after a fit of force constants to given forces (22 atoms, 343 three-phonon q-points): 1.8 min on 16 vCPUs (Intel Xeon).", "Together these used 634 vCPU-hours."]}}